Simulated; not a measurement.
{"formula": "K6Si2O7", "space_group": "P2_1/c", "property": "lattice thermal conductivity", "of": {"temperature_K": 600}, "method": {"name": "the phonons' Boltzmann equation with three-phonon, four-phonon and isotope scattering, and wave-like tunnelling between branches, on forces from r²SCAN", "program": "The DFT code, phono3py 4.13 and FourPhonon 1.3, with our own scripts for the force constants", "known_error": "In our tests near 300 K, some in PBEsol, crystals that were too anharmonic for this method or had imaginary modes came out at 0.3 to 4 times the measured value."}, "notes": ["An element's sites are numbered in the order in which the structure lists them.", "Wavevectors q are in the reciprocal axes of the conventional cell.", "The remaining notes are on the crystal's structure and ground state.", "The gap in r²SCAN is typically 20 to 30% too narrow, by our tests."], "caution": "Some of these results are doubtful; see the notes after them.", "values": {"conductivity_W_per_m_K": null}, "structure": {"cell": {"a": 6.436, "b": 8.87, "c": 10.855, "beta": 124.88}, "sites": [["K", "4e", 0.1028, 0.2179, 0.2224], ["K", "4e", 0.2931, 0.5262, 0.0454], ["K", "4e", 0.4708, 0.149, 0.0857], ["Si", "4e", 0.174, 0.636, 0.6263], ["O", "2a", 0, 0, 0], ["O", "4e", 0.0054, 0.2147, 0.4346], ["O", "4e", 0.2391, 0.5818, 0.7878], ["O", "4e", 0.4279, 0.6589, 0.6287]], "relaxed_in": "r²SCAN", "starting_structure": "a measured one from the Crystallography Open Database"}, "ground_state": {"method": "r²SCAN", "program": "dft", "energy_above_hull_meV_per_atom": 0, "magnetic_order": "none"}, "notes_on_the_results": {"notes": ["The conductivity isn't settled, since the calculation gives its phonons a mean width of 18.7% of their frequencies, counting none as over 100%, which is too wide for the method, whose limit is 8%. That width may be the method's error, since the crystal has stiff bonds, with phonons up to 996 cm⁻¹, and where such bonds swing, as in a molecular ion, this method can overstate four-phonon scattering. Without four-phonon scattering, whose calculated rates are unsure once they are so high, the mean width would be 7.7%. The fitted force constants give no imaginary phonon.", "The solution itself came to 0.72 W/(m K), as a mean over directions. That and the figures below may be far off, and count as no values. In our tests, crystals that were too anharmonic mostly came out at 0.4 to 0.9 times their measured conductivities, but CuI at 4 times. The force constants were fitted to the forces in 70 randomly displaced supercells, with Born charges found by perturbation theory with r²SCAN.", "By direction, the solution came to 0.70 W/(m K) along a, 0.74 along b and 0.70 along c, and its principal values are 0.69, 0.73 and 0.74. The lowest lies 23° from a.", "The heat capacity is 2.26 MJ/(m³ K). In displacements as large as classical thermal motion's, the cubic forces are 25% of the harmonic ones. The strongest bonds set that figure, which says little of a loosely held atom. Over all the modes, most of which carry little heat, the phonons' widths are on average 18.7% of their frequencies, and would be 7.7% without four-phonon scattering. Four-phonon collisions make 46% of the scattering of those that carry the heat.", "Half of the heat is carried by phonons below 53 cm⁻¹, and nine tenths below 310, in a spectrum that reaches 996 and whose widest gap runs from 616 to 808. Half is carried by free paths of over 1.3 nm, in modes that hold 0.59% of the heat capacity. Half is carried by phonons that are faster than 2.5 km/s, and half by those that live longer than 0.56 ps. These medians follow whichever modes still carry the heat, so more scattering can raise them.", "By frequency, in steps of 50 cm⁻¹ from zero, the shares of the heat are 49, 21, 9, 6, 4, 1, 1, 1, 0 and 6%, with 4% above 500. By branch, counted from the lowest at each wavevector, the first 6 carry 20, 22, 6, 13, 1 and 2%, and the other 84 together 36%.", "These are the 8 modes with the largest shares of the heat on this mesh of 175 wavevectors, each with its number of equivalent wavevectors, its frequency, speed and lifetime, and their joint share: branch 1 at q = (0, 1/5, 0), ×2, 23 cm⁻¹, 3.0 km/s, 7.2 ps, 6.8%; branch 1 at q = (0, 0, 1/5), ×2, 22 cm⁻¹, 2.9 km/s, 5.0 ps, 4.2%; branch 4 at q = (1/7, 0, −1/5), ×2, 40 cm⁻¹, 5.0 km/s, 1.7 ps, 4.2%; branch 2 at q = (1/7, 0, −1/5), ×2, 23 cm⁻¹, 2.9 km/s, 4.5 ps, 3.9%; branch 2 at q = (1/7, 1/5, 0), ×4, 34 cm⁻¹, 2.8 km/s, 1.9 ps, 2.6%; branch 2 at q = (0, 0, 1/5), ×2, 24 cm⁻¹, 3.2 km/s, 2.4 ps, 2.4%; branch 3 at q = (0, 0, 1/5), ×2, 37 cm⁻¹, 4.5 km/s, 1.1 ps, 2.1%; branch 2 at q = (1/7, 1/5, −1/5), ×4, 32 cm⁻¹, 2.8 km/s, 1.5 ps, 2.0%. The modes nearest Γ also stand for the longer waves that the mesh misses, so their shares, and those of the lowest frequencies, depend on the mesh. The four-phonon rates are sampled at random, so the lifetime and share of a mode that is scattered mostly that way can be far off.", "It would be 29% higher without four-phonon scattering, the same with one isotope of each element, and the same by relaxation times, which treat every collision as resisting the flow. Tunnelling between modes gives 77% of it, or 0.55 W/(m K), which is left out of the shares of the heat above. Our own correction for the longest sound waves, which phono3py's mesh samples poorly, gives 4% of the conductivity. In grains of 100 nm, whose walls scatter every phonon, it is 0.71 W/(m K), or 99% as much. That includes 0.55 W/(m K) of tunnelling, which was calculated again with the walls' scattering added to the modes' widths. Of the heat in those grains, tunnelling aside, half is carried below 57 cm⁻¹ and nine tenths below 360, and the lowest three branches carry 46%. With tunnelling, the conductivity within such a grain is 0.69 W/(m K) along a, 0.73 along b and 0.70 along c. Tunnelling isn't calculated again for the mean values without four-phonon scattering and with one isotope of each element, but is held at 0.55 W/(m K).", "By the fitted force constants, the lowest optical mode at Γ is 38 cm⁻¹, with 51% of its kinetic energy on O (23% on O4 and 18% on O1) and 47% on K (25% on K3 and 17% on K1); and the lowest mode of the waves that double the cell, at q = (0, 1/2, 1/2), is 45 cm⁻¹, with 51% of its kinetic energy on K (27% on K3 and 19% on K1) and 42% on O (20% on O4 and 14% on O1). Under 40 cm⁻¹ the fit can be off by tens of cm⁻¹, and can hide a weak instability. A mode can be low because its atoms are heavy, so these shares needn't show which atom is held most loosely.", "At 600 K its phonons are strongly damped. Heat then also shifts their frequencies, which is left out, and can change the value by a third or more. The widths and the four-phonon share may be too high, and the conductivity too low, since the crystal has stiff bonds, with phonons up to 996 cm⁻¹, and where such bonds swing, as in a molecular ion, this method can overstate four-phonon scattering.", "A separate calculation of its harmonic spectrum, by frozen waves, found no imaginary mode at its own wavevectors."]}, "run_times": {"this_property": ["Drawing of randomly displaced supercells: 4 s on 4 vCPUs (AMD EPYC).", "r²SCAN single point, 74 runs: from 7 s (90 atoms, 2 k-points) to 41 s (150 atoms, 4 k-points) on 16 vCPUs, summing to 26 min.", "r²SCAN DFPT permittivity and Born charges with their ground state (30 atoms, 24 k-points, further k-points of its own for the field's response): 2.4 min on 4 vCPUs (Intel Xeon Platinum 8259CL).", "phono3py and FourPhonon, phonon Boltzmann transport with three-phonon scattering and randomly sampled four-phonon processes, after a fit of force constants to given forces (30 atoms, 175 three-phonon q-points): 7.1 min on 16 vCPUs (AMD EPYC).", "Together these used 8.9 vCPU-hours."]}}